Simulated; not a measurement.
{"material": "amorphous Ba₃₀Si₃₀Zr₂₂La₁₈ oxide", "nominal_atomic_percent": {"Ba": 11.49, "La": 6.9, "O": 61.69, "Si": 11.49, "Zr": 8.43}, "how_its_cells_were_made": "The learned potential PET-MAD-S 1.6 cooled 6 melts of about 100 atoms (starting temperature 4100 to 4300 K) at 90 to 96 K/ps, with its pressure corrected to DFT's, to 45% of their starting temperature, and then to 300 K in a few ps. VASP, in r²SCAN+rVV10 without spin, then relaxed each glass's atoms and volume at 0 K. Springs kept the hot anions from pairing. So fast a quench leaves more disorder than a real glass has, and the composition may really crystallise or unmix.", "cell": "Number 1 of 6. One cell's values scatter about the glass's.", "atoms_in_the_cell": {"Ba": 11, "La": 6, "O": 60, "Si": 11, "Zr": 9}, "structure": {"method": "A learned potential's quench, last relaxed in r²SCAN+rVV10 by our DFT code.", "cubic_cell_side_angstrom": 11.422, "positions_angstrom": {"Ba": [[3.93, 8.0, 1.73], [2.01, 9.07, 6.93], [8.91, 9.24, 8.7], [9.15, 5.58, 2.64], [3.53, 6.23, 9.06], [1.34, 10.45, 3.46], [7.53, 1.77, 3.17], [6.2, 11.23, 11.21], [5.09, 7.2, 5.41], [0.08, 7.67, 10.8], [2.72, 2.01, 6.16]], "La": [[3.12, 1.56, 1.11], [5.7, 4.28, 0.3], [7.93, 5.35, 8.76], [6.85, 0.03, 6.68], [10.82, 0.04, 0.53], [0.84, 3.42, 9.22]], "O": [[7.93, 3.69, 1.04], [3.39, 10.76, 5.44], [6.67, 8.52, 0.41], [3.72, 10.6, 0.28], [7.78, 8.31, 3.34], [5.42, 9.65, 4.01], [1.5, 2.87, 11.4], [9.55, 7.39, 0.98], [10.92, 10.2, 5.45], [5.59, 0.73, 4.84], [11.03, 1.02, 9.66], [4.82, 2.05, 10.62], [3.75, 0.1, 2.95], [4.32, 8.45, 7.85], [4.94, 6.64, 11.19], [6.71, 9.02, 6.88], [9.92, 2.09, 1.36], [2.88, 6.48, 6.56], [2.56, 8.56, 10.27], [0.89, 1.04, 2.02], [4.91, 5.9, 3.1], [5.48, 4.13, 9.24], [7.15, 10.62, 2.25], [6.32, 5.55, 7.06], [0.39, 1.5, 4.79], [0.36, 6.75, 6.74], [1.54, 6.59, 2.0], [11.41, 9.82, 8.94], [10.47, 2.52, 7.39], [0.96, 0.39, 7.49], [11.27, 4.38, 1.85], [2.15, 3.28, 2.96], [7.88, 3.09, 7.78], [6.06, 10.41, 8.85], [2.32, 8.08, 4.01], [9.98, 9.95, 2.56], [8.92, 1.35, 5.47], [3.55, 4.53, 1.1], [1.92, 11.26, 9.96], [8.98, 0.21, 7.85], [3.09, 3.0, 8.76], [11.11, 7.59, 3.76], [6.48, 7.79, 9.26], [7.31, 3.58, 5.13], [1.34, 4.28, 6.91], [5.26, 2.0, 7.75], [8.28, 1.59, 10.78], [9.5, 5.28, 6.57], [7.39, 6.03, 10.91], [1.29, 5.42, 10.42], [9.97, 3.49, 4.05], [9.09, 10.08, 11.17], [7.98, 10.33, 4.79], [1.35, 5.64, 4.53], [4.41, 3.86, 5.3], [5.2, 2.85, 2.29], [9.84, 6.83, 8.57], [1.19, 9.87, 0.66], [9.7, 3.56, 10.3], [9.46, 7.89, 6.16]], "Si": [[4.49, 11.08, 4.31], [10.17, 6.69, 6.97], [1.22, 6.99, 3.56], [2.41, 10.0, 10.97], [7.02, 9.76, 3.61], [6.37, 7.29, 10.85], [5.78, 8.95, 8.21], [0.6, 11.3, 8.98], [9.01, 2.83, 0.21], [1.54, 5.69, 6.18], [4.64, 2.71, 9.13]], "Zr": [[1.58, 4.71, 0.87], [9.15, 1.88, 8.88], [8.57, 8.99, 1.3], [9.2, 3.38, 5.86], [0.16, 2.7, 2.94], [4.06, 4.17, 3.26], [10.68, 0.65, 6.15], [5.96, 3.72, 6.57], [9.72, 8.99, 4.43]]}}, "density": {"method": "The volume that VASP's r²SCAN+rVV10 gave after the learned potential's quench.", "known_error": "It was 4% from the measured density (root mean square) in 45 oxide glasses and dense films.", "g_per_cm3": 4.94}, "thermal_conductivity": {"method": "Calculated by the harmonic theory of Allen and Feldman, in r²SCAN+rVV10 without spin, by our plane-wave PAW DFT code. That relaxed the cell's atoms again at its volume, to 0.003 eV/Å, and found its force constants by perturbation theory, at 500 eV and Γ. They were interpolated to 4×4×4 wavevectors, with the long-ranged forces of the Born charges. A mode's diffusivity sums its couplings to the others by the heat flux, and we gave that sum's delta function a Gaussian's standard deviation of 1.1 meV, which is four spacings of the lower half of the modes. The modes have Bose–Einstein statistics, and the structure is frozen at every temperature. Anharmonicity, the long free paths of sound waves, any electrons' heat and a film's interfaces are left out.", "known_error": "It usually reads low, and it failed its check on films. For about 55 bulk oxide glasses at room temperature, it gave a median 0.8 of the measured value, and 0.65 to 1.1 for eight in ten. About a quarter of those were measured as diffusivities, which we multiplied by our own heat capacities. For 19 oxide and nitride films the median was 0.8 too, but that range was 0.5 to 1.6, and it predicted the changes between one laboratory's films no better than assuming none. In–Zn and In–Ga–Zn oxides read 0.45 to 0.75, and no oxide of Hf or Zr could be checked. Other temperatures are nearly unchecked, and the cold values can be much lower still, as Si₃N₄'s was at 100 K.", "at_300_k_w_per_m_k": 0.556, "along_x_y_and_z_at_300_k_w_per_m_k": [0.554, 0.53, 0.586], "by_temperature_w_per_m_k": {"100 K": 0.336, "150 K": 0.425, "200 K": 0.485, "250 K": 0.527, "300 K": 0.556, "400 K": 0.594, "500 K": 0.616, "600 K": 0.63}}, "dielectric_response": {"method": "Perturbation theory in r²SCAN+rVV10 by our DFT code, on a shifted 2×2×2 mesh, with the ions' part from the harmonic modes at Γ. One soft mode can dominate that part in a cell.", "known_error": "These weren't themselves checked against measurements. In 356 oxide cells both constants were a median 2% above those of a method in VASP, whose static constant erred by about 25% against measured oxides. That one was 1.6 to 1.8 times too high for five of nine films with much La or Zr, and only 0.4 to 0.6 of the four highest measured constants, those of Nb₂O₅, SrTa₂O₆, LaLuO₃ and a bismuth borate.", "electronic_dielectric_constant": 3.44, "static_dielectric_constant": 15.2, "mean_born_charges_e": {"Ba": 2.76, "La": 4.01, "O": -2.17, "Si": 3.14, "Zr": 4.6}}, "run_times": ["r²SCAN+rVV10 relaxation, perturbation theory with a field and Allen–Feldman sums in our DFT code (97 atoms): 592 s on 16 vCPUs (Intel Xeon)."]}